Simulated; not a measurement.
{"formula": "BaAgAuBi2", "space_group": "P2_1/m", "property": "optical response and colour of a metal", "method": {"name": "r²SCAN+rVV10", "program": "dft", "known_error": "In our tests on 21 metals, its reflectance near 633 nm missed the measured one by 4 percentage points in the median, but by 19 to 28 in copper, TiN and AuAl₂, and in an earlier test by 38 in VN."}, "notes": ["The spectrum is that of independent particles, without local fields or spin–orbit coupling. The free electrons' damping isn't calculated, but taken as 0.1 eV. The transitions between bands are smeared by 0.1 eV, and their lifetimes, which would smooth peaks and dips, are left out.", "A reflectance is a flat surface's at normal incidence, and the colour is that of its mirror reflection in daylight. They and ε are means over polarisations. The film is free-standing and has that mean ε, and the sunlight is AM1.5G. The sphere is far smaller than the wavelength, and a value for a range is a mean over photon energy. The dip is the lowest clear local minimum from 390 to 750 nm, and its place is only rough.", "The lowest plasmon is taken as the first energy at which ε₁ rises through zero with an ε₂ under 2, or under 5 if that zero is sharp. The strongest peak of energy loss can lie far higher. Over 8 eV ε₁ often grazes zero, so the plasmon can be many eV wide, and another zero could have counted. Its energy hasn't been tested against measurement."], "values": {"unscreened_plasma_energy_of_free_electrons_eV": 3.93, "least_unscreened_plasma_energy_over_polarisations_eV": 2.2, "polarisation_of_plasmon_and_onset": "in the direction in which the crystal conducts best", "lowest_plasmon_eV": 10.67, "interband_onset_eV": null, "reflectance_percent": {"450 nm": 51, "550 nm": 46, "633 nm": 49, "650 nm": 49}, "permittivity_at_633_nm": {"ε1": 1.4, "ε2": 16}, "dip_in_reflectance": {"wavelength_nm": 550, "reflectance_percent": 45}, "interband_ε2": {"0.5 eV": 42, "0.75 eV": 26, "1 eV": 19, "1.25 eV": 17, "1.5 eV": 17, "2 eV": 15, "3 eV": 12, "5 eV": 6.6}, "colour_CIELAB": {"L*": 74, "a*": 3, "b*": -4, "C*": 5}, "sunlight_absorbed_by_an_opaque_piece_percent": 46, "daylight_through_a_10_nm_film_percent": 30, "width_of_hyperbolic_range_eV": 0.0, "absorption_of_a_small_sphere_in_water_um2_per_um3": {"400 to 700 nm": 16, "700 to 1350 nm": 6.9}, "mean_interband_ε2_from_800_to_2500_nm": 22}, "structure": {"cell": {"a": 5.081, "b": 4.876, "c": 11.518, "beta": 91.23}, "sites": [["Ba", "2e", 0.2286, 0.25, 0.2391], ["Ag", "2e", 0.2506, 0.25, 0.6365], ["Au", "2e", 0.8275, 0.25, 0.0016], ["Bi", "2e", 0.3186, 0.25, 0.8788], ["Bi", "2e", 0.7475, 0.25, 0.5031]], "relaxed_in": "r²SCAN+rVV10", "starting_structure": "a calculated one, made by putting other elements into a structure from the Materials Project or the Crystallography Open Database and relaxing it with the learned potential PET-OMat"}, "ground_state": {"method": "r²SCAN+rVV10", "program": "dft", "energy_above_hull_meV_per_atom": 52, "magnetic_order": "none"}, "notes_on_the_results": {"notes": ["The free electrons' plasma energy is 3.93 eV (4.6 along a, 4.5 along b and 2.2 perpendicular to the ab plane). The plasmon is given for light polarised in the direction in which the crystal conducts best. That polarisation's ε₁ first rises through zero at 1.29 eV, but with an ε₂ of 21 that is too damped to count as a plasmon. The lowest zero that is sharp, or has little loss, is the plasmon at 10.67 eV.", "For light polarised in the direction in which the crystal conducts best, the ε₂ of the transitions between bands is already over 1 at 0.3 eV, the lowest energy that is looked at, so no onset is given. A clear window, in which it stays under 1 just above the plasmon, is looked for only where the plasmon lies under 5 eV.", "At 633 nm, by axis, ε is −3.7 + 18i perpendicular to the bc plane, 0.58 + 13i along b and 7.2 + 16i along c. Depending on the polarisation, the reflectance runs from 45 to 56%, a contrast of 11 points.", "The absorption of a small sphere of it in water has no strong, clear peak between 0.5 and 5 eV, but rises to 78 μm² per μm³ by 5 eV. The sphere's plasmon needs ε₁ near −3.5 and a small ε₂.", "From 0.63 eV to 2.31 eV, ε₁ is negative for one polarisation and positive for another, and that is the widest of several such stretches. But to count as hyperbolic it has to be larger in size than ε₂ in both, and no such range is 0.05 eV wide. Within that stretch it comes nearest at 1.21 eV, where ε is −9.3 + 16i along b and 9.3 + 16i along c.", "r²SCAN+rVV10 puts the filled d bands of Ag and Au too high, so any transitions from them begin too low, in a true metal by some tenths of an eV."]}, "run_times": {"this_property": ["r²SCAN+rVV10 single point with independent-particle optics (10 atoms, 210 k-points, 105-point k-mesh for the optics, 168 bands, k·p interpolation between the k-points): 44 s on 16 vCPUs (AMD EPYC)."]}}